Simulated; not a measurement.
{"formula": "Na2Cu2USe4", "space_group": "C2/m", "property": "band gap", "method": {"name": "HSE06, without phonons or spin–orbit coupling", "program": "dft", "known_error": "We have no test on such magnets, and in our tests on four magnetic dioxides of actinides HSE06 missed the measured gap by 0.3 eV on average."}, "notes": ["Whether the gap is direct is judged in the zone of the magnetic cell, which is twice as large as the crystal's primitive cell and folds its bands.", "HSE06 with spin–orbit coupling isn't set up here for magnets.", "Spin–orbit coupling, which is left out, splits a partly filled f shell, and may change this gap markedly.", "The remaining notes are on the crystal's structure and ground state.", "A partly filled 5f shell has several states in r²SCAN, and a calculation can end in one that is up to 0.1 eV per atom above the lowest, with another gap and another ranking of the magnetic orders.", "The ground state's moments on uranium are the spins alone, without the orbital moments that spin–orbit coupling brings. The real moments on uranium, and their order, may be quite different, or they may vanish.", "r²SCAN puts the filled 5f levels of uranium too high and the empty ones too low, so the real gap may be much wider than r²SCAN's.", "r²SCAN can choose the wrong magnetic order, or give one to a crystal that really has none."], "values": {"band_gap_eV": 1.74, "gap_type": "direct", "least_direct_gap_eV": 1.74, "band_gap_with_spin_orbit_eV": null}, "structure": {"cell": {"a": 14.559, "b": 4.025, "c": 7.553, "beta": 113.47}, "sites": [["Na", "4i", 0.1326, 0, 0.5678], ["Cu", "4i", 0.3138, 0, 0.0059], ["U", "2a", 0, 0, 0], ["Se", "4i", 0.2106, 0, 0.2045], ["Se", "4i", 0.4845, 0, 0.2539]], "relaxed_in": "r²SCAN", "starting_structure": "a calculated one, made by putting other elements into a structure from the Materials Project or the Crystallography Open Database and relaxing it with the learned potential PET-OMat"}, "ground_state": {"method": "r²SCAN", "program": "dft", "energy_above_hull_meV_per_atom": 3, "band_gap_eV": 0.49, "magnetic_order": "antiferromagnetic"}, "run_times": {"this_property": ["HSE06 single point with band energies (18 atoms, 24 k-points, bands at 3 k-points, spin-polarised): 22 min on 16 vCPUs (AMD EPYC).", "HSE06 single point with band energies (18 atoms, 24 k-points, bands at 3 k-points, spin-polarised): 57 min on 32 vCPUs (Intel Xeon).", "PBEsol+U single point, 2 runs (18 atoms, 12 k-points, spin-polarised): 77 to 88 s each on 4 vCPUs (Intel Xeon).", "PBEsol+U single point (18 atoms, 12 k-points, spin-polarised): 44 s on 16 vCPUs (AMD EPYC).", "PBEsol+U search for the lowest filling of the orbitals (18 atoms, 12 k-points, spin-polarised, light settings): 19 min on 4 vCPUs (Intel Xeon).", "HSE06 single point with band energies, with its SCF unconverged (18 atoms, 24 k-points, bands at 3 k-points, spin-polarised): 6.5 min on 32 vCPUs (Intel Xeon).", "Together these used 42 vCPU-hours."]}}